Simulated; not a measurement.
{"step": "Pt(PF3)* → Pt* + PF3*", "covered_by": "Pt*, 20 in the cell, or 12.7 a nm²", "face": "PtSi(011)", "about": "Part of a network of reactions for the thermal atomic layer deposition of PtSi on itself. The slab was cut from the crystal at rev-vdW-DF2's lattice (a = 5.657, b = 3.626, c = 5.967 Å), and is 8.2 Å thick, with its lowest 50% of atoms held and Si outermost. In rev-vdW-DF2 it had the lowest surface energy of 37 endings of 9 low-index faces that aren't polar, each in its smallest cell, at chemical potentials midway between those of the film's equilibria with its two neighbouring solids. In rev-vdW-DF2's tests of this slab with Cl, CO and an adatom, a finer k-mesh than the energies' moved an energy of adsorption by up to 0.02 eV (1.4%), and more held layers by 0.11 eV (9.7%), where the percentages are of those energies' mean size.", "method": "Plane-wave PAW DFT in our DFT code. rev-vdW-DF2 made the structures and vibrations, from starts that learned potentials proposed, and r²SCAN+rVV10, optB88-vdW and RPBE are single points on those structures. optB88-vdW is close kin to rev-vdW-DF2, so their agreement shows little. RPBE has no dispersion, so it binds large fragments too weakly, to the slab and to each other. A star marks what is adsorbed. Energies are electronic, with no zero-point energy unless they say so. PET-MAD ran with D3 dispersion. The slab is Pt48Si48, with its lowest 48 atoms held, in a cell of 1.58 nm² by 27.5 Å, with a dipole correction. Its k-mesh is 2×2 shifted for structures and 2×2 shifted for energies, which are extrapolated from a Gaussian smearing of 0.2 eV. Each energy had a search for lower electronic states. rev-vdW-DF2's also tested for a magnet, and the other methods have spin only where it found one. In a bond or a structure the slab's atoms are marked (s) and the layer's (l), and z is from the slab's highest atom under the layer alone. Atoms count as bonded within 1.22 times the sum of their covalent radii plus 0.1 Å, and hollows of different stacking aren't told apart. Wavenumbers are with the slab held still, so by the reduced mass the stretch of a bond to one of its atoms is too low, by up to about half where that atom is much the lighter. The layer is held still too, so the stretch of a heavy atom's bond to one of its light atoms can be several times too low. The layer serves as the surface. Its atoms stay near their places in the lowest arrangement found in which all touch the slab, and none of the slab's moves by over about 1.8 Å. Each energy is taken against that layer alone. Whatever the equation names is added to the whole layer. Whether such a layer would form, or last at a process's temperature, isn't tested here. Each reactant and product is at its lowest found, in a cell of its own with the whole layer.", "the_layer_alone_in_rev-vdW-DF2": {"copies_by_their_bonds": {"Pt to 1 Pt and 2 Si": 8, "Pt to 2 Pt and 2 Si": 4, "Pt to 1 Pt and 1 Si": 4, "Pt to 3 Pt and 2 Si": 4}, "contacts_of_bonding_length_between_copies": {"Pt–Pt": 40}, "it_rebuilds_the_face": "It moves atoms of the slab by up to about 1.8 Å."}, "search": "The learned potential PET-MAD began 18 scans and 40 guesses with the bonds half made, and refined the lowest. Another search began from a low pose of Pt(PF3)* that DFT had relaxed, and DFT also tried pulling that apart. DFT tried only the lowest few paths, and a lower one may exist. Moves between sites are taken to be faster than the step.", "known_errors": ["Against 15 barriers of small molecules on Ru, Rh, Ir and NiAl, derived from measurements (three are those of functionals that match molecular beams, one of them RPBE), the mean absolute error was 0.41 eV (46% of the mean size) in rev-vdW-DF2, 0.50 (55%) in r²SCAN+rVV10, 0.35 (39%) in optB88-vdW and 0.16 (18%) in RPBE. On average rev-vdW-DF2 put the 7 from the gas 0.56 eV (77%) too low, the 5 splittings on the surface 0.29 eV (31%) too low and the 3 recombinations 0.28 eV (22%) too high. In rev-vdW-DF2, 29 differences between them of over 0.2 eV (0.87 on average) were 58% off, and 86% had the right sign. So rev-vdW-DF2 missed our pass mark (0.2 eV and 25%, with differences under 50% off and 85% right in sign). RPBE met it. Trends between faces are barely tested. No measured case had a halogen, a precursor or a large ligand, or was on Mo or a silicide.", "In all 26 whole reactions that were checked against tabulated enthalpies (of metal halides, carbonyls and RuO₄), all four methods put the way from the gaseous precursor to the film too far uphill, by a mean 1.6 to 1.9 eV a molecule (47% to 57% of the mean size). Their spread doesn't show this error, and how it's shared among the steps is unknown.", "That check is of clean faces. Among spectators only two values were checked, water's binding among O on Ru and CO's barrier to burning among O on Rh (with 0.44 of a layer, against the measured 0.5), and the mean absolute error was 0.18 eV (20% of the mean size) in rev-vdW-DF2, 0.33 (37%) in r²SCAN+rVV10, 0.18 (21%) in optB88-vdW and 0.27 (30%) in RPBE. These are too few for a pass.", "A lower arrangement may exist. A fragment that is no step's reactant has seldom had such a start.", "Of 161 random states and tops on covered faces, a search twice as long from another seed found one lower by over 0.1 eV for 29 (18%), by 1.12 eV at most, and only a higher one for 25. It found one for 1 of the 2 that had none.", "In 14 random cases with no spin in the narrower cells, VASP's r²SCAN+rVV10 gave the saddles' heights over their two ends within 0.008 eV of this program's on average (1.0% of their mean size), and 0.04 eV at worst."], "outcome": "On the lowest proposed path DFT couldn't converge this step's saddle, so the barrier is only an estimate, which may be too high or too low. The top is no stationary point: DFT relaxed it with its reacting coordinates held where PET-MAD's path was highest, and with springs on any other bond within the adsorbate that was about to part. ", "top_above_the_reactants_eV": {"clean": {"rev-vdW-DF2": 1.55, "r²SCAN+rVV10": 1.87, "optB88-vdW": 1.48, "RPBE": 1.9}}, "top_above_the_products_eV": {"clean": {"rev-vdW-DF2": 0.11, "r²SCAN+rVV10": 0.27, "optB88-vdW": 0.08, "RPBE": -0.1}}, "reaction_energy_eV": {"covered": {"rev-vdW-DF2": 0.08, "r²SCAN+rVV10": -0.08, "optB88-vdW": 0.21, "RPBE": 0.43, "range": "0.51 eV, 255% of their mean size (0.29 eV without RPBE)", "signs": "differ"}, "clean": {"rev-vdW-DF2": 1.43, "r²SCAN+rVV10": 1.61, "optB88-vdW": 1.4, "RPBE": 2.0}}, "in_rev-vdW-DF2": {"apart": {"Pt(PF3)*": "Pt to 4 Pt and 1 Si", "Pt*": "Pt to 4 Pt and 1 Si", "PF3*": "P to 2 Pt"}, "at_the_top": {"bonds_to_the_slab_Å": {"Pt1–Si(s)": [2.41], "Pt1–Pt(l)": [2.64, 2.66, 2.67, 2.71], "P3–Pt(l)": [2.31]}, "own_bonds_Å": {"Pt1–P3": 2.41, "F2–P3": 1.59, "P3–F4": 1.58, "P3–F5": 1.6}, "bader_charge_e": -0.24, "bader_charges_e": {"Pt1": -0.36, "F2": -0.78, "P3": 2.47, "F4": -0.79, "F5": -0.78}, "work_function_eV": {"the_layer_alone": 5.53, "with_it": 5.65}, "wavenumbers_cm-1": "13 28 70 93 116 136 167 191 195 314 375 483 755 790 832", "structure_Å": "Pt1 0.00 0.00 1.23; F2 -0.91 0.78 3.95; P3 -1.66 -0.22 2.97; F4 -1.25 -1.62 3.57; F5 -3.03 -0.12 3.78; Si(s) -0.86 1.73 -0.21; Pt(l) -2.64 0.07 0.90; Pt(l) 0.14 -2.52 0.45; Pt(l) 1.92 -0.70 -0.49; Pt(l) 1.52 2.05 0.31"}}, "notes": ["The equation's Pt* is a further atom on the whole layer, which is often bound more weakly than the layer's own, and its coverage isn't the layer's.", "Where a top lies below the reactants or the products, the barrier is only the rise to the higher of those."], "doubts": ["Some of these results are doubtful; see the notes after them."], "notes_on_the_results": {"doubts": ["Pt(PF3)* moves distant atoms of the slab or the layer by up to 1.07 Å, so its energy may include a change of the face itself.", "In rev-vdW-DF2 1 of 5 starts of Pt(PF3)* didn't stay as they were. The lowest of those moved an atom of the surface by 2.7 Å, 1.27 eV below the given state, which may be short-lived.", "Pt* moves distant atoms of the slab or the layer by up to 1.06 Å, so its energy may include a change of the face itself.", "PF3* moves distant atoms of the slab or the layer by up to 1.02 Å, so its energy may include a change of the face itself.", "In rev-vdW-DF2 1 of 5 starts of PF3* didn't stay as they were. The lowest of those moved an atom of the surface by 2.4 Å, 1.59 eV below the given state, which may be short-lived.", "The top moves distant atoms of the slab or the layer by up to 1.03 Å, so its energy may include a change of the face itself.", "The layer itself may not last. In rev-vdW-DF2 a structure of it in which one of the slab's atoms left its site lay 0.66 eV lower, and was set aside."]}, "run_times": ["a search for a fragment's layers with the learned potential PET-MAD (128 atoms): 9,086 s on 16 vCPUs (AMD EPYC).", "anneals by molecular dynamics, and relaxations with a learned potential, and not DFT (116 atoms): 107 s on one shared H100.", "relaxations with a learned potential, and not DFT (116 atoms): 4 s on one shared H100.", "rev-vdW-DF2 relaxation of a slab in our DFT code, 4 runs (116 atoms): 254 to 370 s each on 16 vCPUs (AMD EPYC, Intel Xeon).", "rev-vdW-DF2 single point on a slab in our DFT code, with a search for lower electronic states, 6 runs (116 to 121 atoms): 42 to 630 s each on 16 vCPUs (AMD EPYC, Intel Xeon).", "a search for a fragment's poses with the learned potential PET-MAD (121 atoms): 1,247 s on 16 vCPUs (AMD EPYC).", "a search for a step's saddles with the learned potential PET-MAD, 2 runs (121 atoms): 1,218 to 1,604 s each on 16 vCPUs (AMD EPYC, Intel Xeon).", "rev-vdW-DF2 search for a saddle and its ends in our DFT code, with the learned potential PET-MAD choosing the steps, 3 runs (121 atoms): 1,677 to 35,301 s each on 16 vCPUs (Intel Xeon).", "r²SCAN+rVV10 single point on a slab in our DFT code, with a search for lower electronic states, 3 runs (116 to 121 atoms): 234 to 674 s each on 16 vCPUs (AMD EPYC, Intel Xeon).", "optB88-vdW single point on a slab in our DFT code, with a search for lower electronic states, 3 runs (116 to 121 atoms): 59 to 129 s each on 16 vCPUs (AMD EPYC, Intel Xeon).", "RPBE single point on a slab in our DFT code, with a search for lower electronic states, 3 runs (116 to 121 atoms): 47 to 91 s each on 16 vCPUs (AMD EPYC, Intel Xeon).", "rev-vdW-DF2 force constants of an adsorbate by finite differences in our DFT code (121 atoms): 2,205 s on 16 vCPUs (Intel Xeon)."]}